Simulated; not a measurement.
{"property": "hyperfine couplings of a paramagnetic defect, as ESR and ENDOR would see them", "host": "diamond", "formula": "C", "defect": "an interstitial C", "symbol": "C_i", "charge": 1, "spin_S": "1/2", "method": "Every coupling is calculated by DFT, and not measured, in the plane-wave PAW program VASP 6.6.1 (a patched build), with the tensors as in Szász, Hornos, Marsman and Gali (Phys. Rev. B 88, 075202). Each is under its method's name: the screened hybrid HSE06; DD-PBE0, an unscreened hybrid with a share of 1/ε∞ = 0.173 of exact exchange (with ε∞ from r²SCAN in our DFT code); the meta-GGA r²SCAN; or the GGA PBEsol. With less exact exchange a trapped carrier tends to spread further. The cell has 216 sites, on r²SCAN's lattice from our DFT code, with the Γ point alone, a cutoff of 400 eV and the PAW files C. The starting structure and the spin came from an earlier search over sites, shapes and spins, in r²SCAN and HSE06 in our DFT code. HSE06 relaxed it at that spin, aiming at forces under 0.05 eV/Å. Each method was then made self-consistent at that one structure and spin, from HSE06's orbitals. The contact term includes VASP's perturbative term for the core's polarisation at C, which VASP finds with a GGA's potential in every method. The calculation is scalar-relativistic, with no spin–orbit coupling, and so has no g shift and no orbital term. It has no vibrations either. Nuclear spins, moments and abundances are from EasySpin's table, after Stone (IAEA INDC(NDS)-0658 and 0650).", "lab_check": "For nuclei other than transition-metal guests' own, the method passed its check against 73 measured couplings of 45 centres: HSE06's median error in a coupling's size was 7%, with 65 within 30%. DD-PBE0's was 7%, r²SCAN's 10% and PBEsol's 19%. HSE06's median error in 16 measured quadrupole couplings' sizes was 8%, and 58 of 71 centres had the point group of their source's model. Signs weren't checked, and many of the measured values were read from abstracts or from others' tables. Another 8 measured centres have no finished calculation.", "known_error": "In tests in HSE06 on a few centres, the largest coupling of the atom with the most spin changed by up to 7% in a cell twice as large (5 centres, in SiC, AlN, Si₃N₄ and HfO₂), by up to 3% with a higher cutoff and finer grids (9 centres), and by under 1% when relaxed further (10). In the first two of those tests, weaker couplings changed by up to 11% and 6%. All of those were at the Γ point. For five more centres in smaller cells of InGaZnO₄, In₂O₃ and ZnO, three of them at a mean-value point, the higher cutoff and finer grids changed none by over 4%. In narrower gaps the spin reaches further, and the errors are larger: for Se⁺ in Si, in PBEsol, 512 sites on a mesh changed the nearest Si's coupling by about 20%, and a weaker one by over a factor of two. Each PAW file was tested on a few small radicals or free ions, against all-electron X2C in PySCF in the same functional, with the coupling's operator by our own code. Each isotope below has VASP's error in a for the worst test with s-like spin, and for the worst with pure p or d spin, whose a comes from polarisation alone, where there was such a test. Those errors are percentages of the all-electron HSE06 value, and a positive one lies on the side away from zero. With p or d spin, much of r²SCAN's and PBEsol's difference from HSE06 in a is this error in the core's treatment, so b and the atoms' spins compare the functionals more fairly. The field gradients weren't tested in that way. Quadrupole couplings of B, Zn, Ga, Ge and In may be somewhat off. Searching 61 defects again, with three times the random moves, found a lower state at 7 of their 183 stable charges (4%).", "definitions": "Couplings are for H = S·A·I, with the state's whole spin S, and include the sign of the isotope's magnetic moment. The isotropic part a is the contact term. The axial part b is half of the dipolar principal value of largest size, so an axial tensor has a + 2b along its axis and a − b across it. At g = 2, 28.0 MHz splits a line by 1 mT. Vzz is the electric field gradient's principal value of largest size, and η is |Vxx − Vyy|/|Vzz|. In the methods other than HSE06, b and Vzz are from the principal values whose axes lie nearest to HSE06's. An atom's spin is the net spin, in electrons, of all the space that is nearer to it than to any other atom, so a vacancy's is shared among its neighbours. The parts by angular momentum are those within its PAW sphere, which misses much of a diffuse orbital and can take in some of a neighbour's. Places are in Å from the defect's middle. They and the axes are in the Cartesian frame of the primitive cell below. A small v is a vacancy.", "structure_in_HSE06": {"in_words": "One C lies 0.64 Å from a 4-fold site of C, with 3 C at 1.28 to 1.41 Å. Of the host's other atoms, these have drawn apart: C–C from 1.54 to 2.19 Å and C–C from 1.54 to 2.19 Å.", "atoms_as_element_x_y_z_spin": ["C 0.00 0.64 0.00 0.35", "C 0.00 -0.64 0.00 0.35", "C -0.98 1.09 -0.91 0.02", "C 0.98 1.09 0.91 0.02"]}, "spin_on_all_atoms_by_element": {"HSE06": {"C": 1.0}, "DD-PBE0": {"C": 1.0}, "r²SCAN": {"C": 1.0}, "PBEsol": {"C": 1.0}}, "isotopes": {"¹³C": {"I": "1/2", "γ/2π_MHz/T": 10.708, "natural_abundance_percent": 1.07, "tests_on_radicals": {"with s-like spin": {"all_electron_a_in_HSE06_MHz": 288, "VASP's_error_percent": {"HSE06": 1, "r²SCAN": 9, "PBEsol": 5}}, "with pure p spin": {"all_electron_a_in_HSE06_MHz": 83.2, "VASP's_error_percent": {"HSE06": 5, "r²SCAN": 40, "PBEsol": 19}}, "VASP's_error_in_b_in_HSE06_percent": 3}}}, "about_the_shells": "No symmetry was imposed on the runs. The approximate point group has those of the crystal's operations that keep the nearby atoms within 0.07 Å (0.2 Å in a flexible network, if its bonds match), and the main spins and their couplings within 15%, in HSE06 or on a mesh if one was run. Spins and tensors are averaged over it, since the supercell and its k-point often have less symmetry than the defect. Where they split like nuclei by more than that, the group found is too low. A shell is the nuclei of one element that lie about as far from the defect's middle and whose principal values match within about 5% of the largest, by symmetry or by chance. Its values are their mean, and its place, neighbours and axis are those of one of them. Only the defect's own atoms, those with the most spin and the most strongly coupled are given, and none that lies nearly as close to the defect's image in the next cell. The values are for one frozen structure, whose spin can be gathered on fewer atoms than ESR finds. A real centre that hops or tunnels between like distortions shows their average, and one on another of the host's sites may differ.", "approximate_point_group": "D2", "shells": [{"nucleus": "¹³C", "count": 2, "role": "the defect's own and the one with the most spin in HSE06", "place_Å": "0.00 0.64 0.00", "neighbours": "3 C at 1.28 to 1.41 Å", "spin_on_each_atom": {"HSE06": 0.35, "DD-PBE0": 0.345, "r²SCAN": 0.374, "PBEsol": 0.32}, "spin_in_its_sphere_in_HSE06": {"s": 0.012, "p": 0.221}, "isotropic_a_MHz": {"HSE06": 34.4, "DD-PBE0": 31.0, "r²SCAN": 78.9, "PBEsol": 19.4}, "core's_part_of_a_in_HSE06_MHz": -49.3, "axial_b_MHz": {"HSE06": 43.4, "DD-PBE0": 43.0, "r²SCAN": 47.7, "PBEsol": 39.2}, "principal_values_in_HSE06_MHz": [121, -11.8, -6.29], "axis_of_b_in_HSE06": "0.80 0.00 -0.61"}, {"nucleus": "¹³C", "count": 4, "place_Å": "-1.85 -1.88 -0.01", "from_the_nearest_atom_with_the_most_spin_Å": 2.23, "neighbours": "4 C at 1.49 to 1.55 Å", "spin_on_each_atom": {"HSE06": 0.031, "DD-PBE0": 0.031, "r²SCAN": 0.032, "PBEsol": 0.031}, "spin_in_its_sphere_in_HSE06": {"s": 0.004, "p": 0.019}, "isotropic_a_MHz": {"HSE06": 26.1, "DD-PBE0": 25.2, "r²SCAN": 29.1, "PBEsol": 22.7}, "core's_part_of_a_in_HSE06_MHz": -3.64, "axial_b_MHz": {"HSE06": 4.13, "DD-PBE0": 4.13, "r²SCAN": 4.16, "PBEsol": 4.04}, "principal_values_in_HSE06_MHz": [34.3, 22.0, 21.9], "axis_of_b_in_HSE06": "0.66 0.58 0.48"}, {"nucleus": "¹³C", "count": 4, "place_Å": "0.98 -1.09 -0.91", "from_the_nearest_atom_with_the_most_spin_Å": 1.41, "neighbours": "4 C at 1.41 to 1.58 Å", "spin_on_each_atom": {"HSE06": 0.017, "DD-PBE0": 0.018, "r²SCAN": 0.012, "PBEsol": 0.025}, "spin_in_its_sphere_in_HSE06": {"s": 0.002, "p": 0.002}, "isotropic_a_MHz": {"HSE06": 18.4, "DD-PBE0": 19.1, "r²SCAN": 19.9, "PBEsol": 21.5}, "core's_part_of_a_in_HSE06_MHz": -0.2, "axial_b_MHz": {"HSE06": 3.6, "DD-PBE0": 3.71, "r²SCAN": 3.96, "PBEsol": 3.9}, "principal_values_in_HSE06_MHz": [25.6, 16.1, 13.5], "axis_of_b_in_HSE06": "0.77 -0.64 -0.07"}, {"nucleus": "¹³C", "count": 4, "place_Å": "-2.71 -2.72 0.89", "from_the_nearest_atom_with_the_most_spin_Å": 3.53, "neighbours": "4 C at 1.50 to 1.55 Å", "spin_on_each_atom": {"HSE06": 0.009, "DD-PBE0": 0.009, "r²SCAN": 0.009, "PBEsol": 0.009}, "spin_in_its_sphere_in_HSE06": {"s": 0.001, "p": 0.004}, "isotropic_a_MHz": {"HSE06": 9.6, "DD-PBE0": 9.64, "r²SCAN": 10.7, "PBEsol": 10.1}, "core's_part_of_a_in_HSE06_MHz": -0.71, "axial_b_MHz": {"HSE06": 1.2, "DD-PBE0": 1.2, "r²SCAN": 1.24, "PBEsol": 1.16}, "principal_values_in_HSE06_MHz": [12.0, 8.48, 8.31], "axis_of_b_in_HSE06": "0.64 0.62 -0.45"}, {"nucleus": "¹³C", "count": 4, "place_Å": "0.00 -1.86 -1.81", "from_the_nearest_atom_with_the_most_spin_Å": 2.19, "neighbours": "4 C at 1.51 to 1.55 Å", "spin_on_each_atom": {"HSE06": 0.003, "DD-PBE0": 0.004, "r²SCAN": 0.002, "PBEsol": 0.005}, "spin_in_its_sphere_in_HSE06": {"s": 0.001}, "isotropic_a_MHz": {"HSE06": 9.94, "DD-PBE0": 9.96, "r²SCAN": 11.6, "PBEsol": 9.95}, "core's_part_of_a_in_HSE06_MHz": 0.28, "axial_b_MHz": {"HSE06": 0.85, "DD-PBE0": 0.88, "r²SCAN": 0.75, "PBEsol": 1.05}, "principal_values_in_HSE06_MHz": [11.6, 9.34, 8.85], "axis_of_b_in_HSE06": "0.11 0.76 0.64"}, {"nucleus": "¹³C", "count": 4, "place_Å": "-0.91 -2.73 -0.90", "from_the_nearest_atom_with_the_most_spin_Å": 2.45, "neighbours": "4 C at 1.52 to 1.55 Å", "spin_on_each_atom": {"HSE06": 0.001, "DD-PBE0": 0.001, "r²SCAN": 0.001, "PBEsol": 0.002}, "spin_in_its_sphere_in_HSE06": {"s": 0.001}, "isotropic_a_MHz": {"HSE06": 4.63, "DD-PBE0": 4.87, "r²SCAN": 5.07, "PBEsol": 5.83}, "core's_part_of_a_in_HSE06_MHz": 0.12, "axial_b_MHz": {"HSE06": 0.78, "DD-PBE0": 0.77, "r²SCAN": 0.88, "PBEsol": 0.72}, "principal_values_in_HSE06_MHz": [6.19, 3.91, 3.8], "axis_of_b_in_HSE06": "0.27 0.93 0.26"}, {"nucleus": "¹³C", "count": 4, "place_Å": "1.77 -0.01 -1.75", "from_the_nearest_atom_with_the_most_spin_Å": 2.57, "neighbours": "4 C at 1.55 to 1.58 Å", "spin_on_each_atom": {"HSE06": 0.005, "DD-PBE0": 0.005, "r²SCAN": 0.005, "PBEsol": 0.005}, "spin_in_its_sphere_in_HSE06": {"s": 0.001, "p": 0.001}, "isotropic_a_MHz": {"HSE06": 4.33, "DD-PBE0": 4.23, "r²SCAN": 5.51, "PBEsol": 3.81}, "core's_part_of_a_in_HSE06_MHz": -0.04, "axial_b_MHz": {"HSE06": 0.91, "DD-PBE0": 0.9, "r²SCAN": 0.9, "PBEsol": 0.86}, "principal_values_in_HSE06_MHz": [6.15, 3.61, 3.22], "axis_of_b_in_HSE06": "0.76 0.11 -0.64"}, {"nucleus": "¹³C", "count": 4, "place_Å": "-3.58 3.58 0.00", "from_the_nearest_atom_with_the_most_spin_Å": 4.64, "neighbours": "4 C at 1.52 to 1.54 Å", "spin_on_each_atom": {"HSE06": 0.004, "DD-PBE0": 0.004, "r²SCAN": 0.004, "PBEsol": 0.004}, "spin_in_its_sphere_in_HSE06": {"p": 0.002}, "isotropic_a_MHz": {"HSE06": 3.21, "DD-PBE0": 3.21, "r²SCAN": 3.69, "PBEsol": 3.28}, "core's_part_of_a_in_HSE06_MHz": -0.34, "axial_b_MHz": {"HSE06": 0.47, "DD-PBE0": 0.47, "r²SCAN": 0.49, "PBEsol": 0.52}, "principal_values_in_HSE06_MHz": [4.14, 2.77, 2.72], "axis_of_b_in_HSE06": "-0.59 0.61 0.54"}], "agreement_between_methods": {"about": "Each is against HSE06. The overlap is 1 − Σ|s − s′|/Σ(|s| + |s′|) over all atoms, and is 1 where their spins are the same. The counts and the mean are over the shells above that have a principal value of 5 MHz or more in HSE06, and the mean is of the changes' sizes, in the principal value whose axis lies nearest to that of HSE06's largest.", "DD-PBE0": {"overlap_of_the_atoms'_spins": 0.99, "shells_with_the_same_sign_of_a": "7 of 7", "same_strongest_shell": true, "mean_change_in_the_largest_principal_value_percent": 2}, "r²SCAN": {"overlap_of_the_atoms'_spins": 0.95, "shells_with_the_same_sign_of_a": "7 of 7", "same_strongest_shell": true, "mean_change_in_the_largest_principal_value_percent": 16}, "PBEsol": {"overlap_of_the_atoms'_spins": 0.94, "shells_with_the_same_sign_of_a": "7 of 7", "same_strongest_shell": true, "mean_change_in_the_largest_principal_value_percent": 11}}, "host_crystal": {"space_group": "Fd-3m", "primitive_cell_Å": ["0.0000 1.7799 -1.7799", "-1.7799 -1.7799 0.0000", "0.0000 1.7799 1.7799"], "supercell_matrix": [[-3, 0, 3], [-3, 0, -3], [-3, -6, -3]], "nearest_image_Å": 10.7}, "run_times": ["a rough start in PBEsol or PBEsol+U, an HSE06 relaxation, and the couplings in HSE06 and then in the three other methods, in VASP (217 atoms): 3,058 s on 16 vCPUs (AMD EPYC)."]}